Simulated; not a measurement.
{"formula": "CaSn3", "space_group": "Pm-3m", "property": "Seebeck coefficient against doping and temperature", "of": {"carriers": "holes"}, "method": {"name": "Boltzmann equation at a constant relaxation time, on HSE06's bands with spin–orbit coupling, as our own script fitted them to its levels and r²SCAN's", "program": "The DFT code and BoltzTraP2 26.3.1", "known_error": "In our tests on five undoped semimetals at 300 K, it had the wrong sign in two, and missed the measured coefficients by 8 to 79 μV/K, while it gave another, Fe₂VAl, a false gap of about 1 eV. In later tests with the DFT code on ScAs and WSi₂, whose bands overlap by over 1 eV, it had the right signs, and missed their small coefficients by up to 7 μV/K. Our only test on a doped crystal whose bands overlap by over 0.1 eV in r²SCAN was Cu₃SbSe₄, which is really a semiconductor, and there it missed measured coefficients by up to 370 μV/K."}, "notes": ["Each mass is that of one parabolic band with as many holes and the same conductivity or Seebeck coefficient. Those are of the holes alone, and count the undoped crystal's own among them.", "While one sign of carrier conducts, the coefficient depends on how the relaxation time changes with energy, and not on its length. The second set of values has scattering in proportion to the density of states, which in doped crystals missed measurements by more, nearly always falling short, and sometimes had the wrong sign. Among undoped semimetals it had the measured sign in CoSi, NbP, NbAs, TaAs and ScAs, but on r²SCAN's bands not in Fe₂VAl.", "Doping only moves the Fermi level in the static crystal's bands, which is crude at 10²¹ per cm³. Phonon drag and polarons are left out, and whether the crystal can be so doped or so heated isn't calculated.", "The remaining notes are on the crystal's structure and ground state.", "r²SCAN puts grey tin, the reference for Sn, about 0.1 eV per atom too far below white tin, the metal (against the real difference in Mehl et al., arXiv:2010.07168). So a metal's formation energy can be about 0.1 eV too high for each Sn atom, as our fit to measured intermetallics also finds, with a wide scatter. That changes its energy above the hull only where elemental Sn is a competing phase."], "caution": "Some of these results are doubtful; see the notes after them.", "structure": {"cell": {"a": 4.739}, "sites": [["Ca", "1a", 0, 0, 0], ["Sn", "3c", 0, 0.5, 0.5]], "relaxed_in": "r²SCAN", "starting_structure": "a measured one from the Crystallography Open Database"}, "values": {"seebeck_coefficient_microvolt_per_K": null}, "ground_state": {"method": "r²SCAN", "program": "dft", "energy_above_hull_meV_per_atom": 53, "magnetic_order": "none"}, "notes_on_the_results": {"notes": ["The fit to HSE06's levels misses by more than our check allows. The interpolation misses further points by about 37 meV and puts a band edge 52 meV beyond every calculated level, which is more than our check allows. So the figures are only a guide, and aren't counted as this crystal's values.", "The bands are r²SCAN's, corrected by a fit to HSE06's own levels at 96 k-points. Near the edges the fit misses a point that is left out of it by about 245 meV, on average.", "The bands have an overlap of 2.31 eV, against an overlap of 2.44 eV in r²SCAN with spin–orbit coupling. A narrow gap or an overlap can change much with the method, and these results with it.", "Within 0.3 eV of their top, the valence bands have maxima at Γ (one valley).", "BoltzTraP2 interpolated the bands from 672 k-points that symmetry leaves distinct, and misses further points in and around the overlap by about 37 meV.", "If the real crystal has a gap, even HSE06 may leave it too narrow or closed, since the structure was relaxed without one, which can move the bonds that set it.", "The undoped crystal's own electrons and holes change the coefficient by 10 μV/K or more up to 10²¹ per cm³ at 300 K, up to 10²¹ at 600 K and up to 10²¹ at 900 K, and the second set's often at heavier doping and lower temperature too. Those values hang on the overlap, and on giving electrons and holes the same relaxation time.", "The undoped values hang on the overlap, and the coefficient above all on the assumption that electrons and holes have the same relaxation time.", "The highest power factor is sought among the dopings of 10¹⁷ to 10²¹ per cm³ that give the coefficient the carriers' own sign, and leave the Fermi level within 0.5 eV of the overlap. At 600 and 900 K it is still rising at one of those limits. At 300, 600 and 900 K its coefficient is under 100 μV/K in size, so the carriers' own conduction of heat would leave a poor thermoelectric.", "The remaining notes are on the crystal's structure and ground state.", "Learned potentials relaxed some other structures of this formula and put them higher, and DFT didn't calculate them, so one may still be lower."]}, "run_times": {"this_property": ["r²SCAN+SOC single point with band energies, 4 runs (4 atoms, 500 k-points): from 21 s (bands at 8 k-points) to 27 s (bands at 28 k-points) on 4 vCPUs (AMD EPYC), summing to 92 s.", "r²SCAN+SOC single point with band energies, 6 runs (4 atoms, 500 k-points): from 9 s (bands at 57 k-points) to 23 s (bands at 146 k-points) on 16 vCPUs (AMD EPYC), summing to 87 s.", "Gaussian-process model of a hybrid's correction to the bands, 5 runs: 1 to 2 s each on 4 vCPUs (AMD EPYC), summing to 9 s.", "HSE06+SOC single point with band energies, 4 runs (4 atoms, 54 k-points, light settings): from 3.9 min (bands at 20 k-points) to 4.9 min (bands at 28 k-points) on 16 vCPUs (AMD EPYC), summing to 17 min.", "BoltzTraP2, band interpolation and Boltzmann transport (4 atoms, 9 bands, 672 irreducible k-points): 23 s on 4 vCPUs (AMD EPYC).", "BoltzTraP2, band interpolation and search for valleys (4 atoms, 9 bands, 672 irreducible k-points): 21 s on 4 vCPUs (AMD EPYC).", "Together these used 5.0 vCPU-hours."]}}